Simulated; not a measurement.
{"formula": "AgBr", "space_group": "Fm-3m", "property": "the bulk modulus, at the volume where the RPA's energy is least", "method": {"name": "the RPA on the bulk modulus, starting from the crystal as relaxed in r²SCAN", "program": "VASP 6.6.1; our DFT code", "by_quantity": ["bulk modulus: RPA"], "in_general": "Exact exchange plus correlation in the random-phase approximation (RPA), on r²SCAN's orbitals, at five volumes, without vibrations. The ground state's own method gives the curve's shape. Against measurements listed by Goldzak et al. (2022) and Levämäki et al. (2014), it missed on average by 2% for seven simple insulators, 4% for ten nonmagnetic transition metals and 7% for five soft metals. r²SCAN missed by 3, 8 and 6%. VASP gives the exchange and correlation energies, or our DFT code for a soft metal, and in a check the other repeats them. Our own scripts choose the cells, combine and extrapolate the runs, and fit the curve.", "caveats": ["The error is judged from the energies' scatter and their changes with the settings, and from the error of the volume, on which a modulus depends steeply. It leaves out the RPA's own error."]}, "notes": ["VASP calculated the energy by the RPA, with exact exchange, on r²SCAN's orbitals, at 19.82, 21.90, 24.20, 26.75 and 29.56 Å³ per atom.", "The error is judged from the energies' scatter and their changes with the settings, and from the error of the volume, on which a modulus depends steeply. It leaves out the RPA's own error. The calculations went as far as 125 k-points."], "structure": {"cell": {"a": 5.785}, "sites": [["Ag", "4a", 0, 0, 0], ["Br", "4b", 0.5, 0.5, 0.5]], "relaxed_in": "r²SCAN", "starting_structure": "a measured one from the Crystallography Open Database"}, "values": {"bulk_modulus_by_the_RPA_in_GPa": 49}, "notes_on_the_results": {"notes": ["Bulk modulus by the RPA: 49 ± 4 GPa, at zero pressure and without vibrations. That is at 23.69 Å³ per atom, where its energy is least.", "From the same cells r²SCAN gives 45 GPa, at its own 24.20 Å³ per atom, and 51 at the RPA's volume. The two methods' own moduli differ by no more than the error, so this doesn't settle which is the larger.", "At those volumes the RPA's energy lies 136, 22, 0, 43 and 138 meV per atom above the lowest of them, and r²SCAN's figures are 170, 38, 0, 31 and 111.", "r²SCAN's curve is scaled and tilted to fit the RPA's energies, which scatter about it by 1.6 meV per atom. The symmetry is kept, so nothing here tests whether the crystal is stable."], "on_the_method": {"uncertainty_of_the_calculation": {"bulk modulus": "3.4 GPa"}}}, "run_times": {"this_calculation": ["Our DFT code, r²SCAN relaxation in a fixed cell, 5 runs (2 atoms, 9×9×9 k-mesh, 1 step): 2 s each on 4 vCPUs (Intel Xeon), summing to 10 s."]}}